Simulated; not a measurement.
{"material": "amorphous Hf₅₁La₄₉ oxynitride with 11% N", "family": "amorphous high-κ oxides", "design": {"base": "Hf", "second": "La", "second_percent": 49, "third": null, "third_percent": 0, "fourth": null, "fourth_percent": 0, "nitrogen": 11}, "nominal_atomic_percent": {"Hf": 19.15, "La": 18.4, "N": 6.87, "O": 55.59}, "method": "One cell of this glass, which learned potentials quenched from the melt and DFT then relaxed. One cell's values scatter about the glass's. Springs kept the hot anions from pairing. So fast a quench leaves more disorder than a real glass has, and the composition may really crystallise or unmix. VASP then calculated the cells in r²SCAN+rVV10 at one k-point, without spin. A cell counts as relaxed if no force is over 0.15 eV/Å. A learned potential proposes how the ions follow a strain or a field, and directions in which it slides are pinned. That can leave one cell's modulus a fifth too high. The moduli are Voigt's averages, an upper bound. Neighbours are counted within 1.32 times the cation's usual distance to its three nearest anions, and their means are over the cations. The mean bond length averages each kind of bond's median. The formation energy is from the elements' crystals and molecules, whose runs had their own cutoff and k-meshes, with no correction. The electrons' responses are plain r²SCAN's. The spectrum is of independent electrons on a finer mesh, with the empty bands raised by HSE06's shift. Tauc's line is fitted where α is 30,000 to 200,000 per cm, and no gap is given where it ends well below the cells' lowest transitions. The index is at 633 nm, from ε∞ in a finite field, with that spectrum's dispersion.", "check_against_measurements": {"summary": "Against measurements on dense films and bulk glasses of oxides and oxynitrides, this method's mean error, and its root-mean-square error in a change, were: density 1% low and 5% (45 cases); Young's modulus 18% low and 21% (29 cases); index 1% high and 3% (34 cases); dielectric constant κ 3% low and 37% (76 cases); Tauc gap 13% low and 23% (31 cases, and 1 with no value). Over amorphous materials of all sorts, they were 1% high and 2% for 50 bond lengths, and 1% high and 13% for 53 coordination numbers. No formation energy or thermal conductivity was compared.", "properties": {"density": {"bar": "met", "least_change_taken_as_resolved": "12%"}, "Young's modulus": {"bar": "missed, with an error in a change of 21% (23% among films), against a bar of 11% and 64% for predicting no change", "least_change_taken_as_resolved": "26%"}, "refractive index": {"bar": "missed, with an error in a change of 4.1% among films, against a bar of 3.5% and 19% for predicting no change", "least_change_taken_as_resolved": "7%"}, "dielectric constant κ": {"bar": "missed, with an error in a change of 37% (45% among films), against a bar of 15% and 90% for predicting no change", "least_change_taken_as_resolved": "57%"}, "Tauc gap": {"bar": "missed, with an error in a change of 23%, against a bar of 9% and 39% for predicting no change", "least_change_taken_as_resolved": "26%"}, "mean bond length": {"bar": "missed, with an error in a change of 2.7% among films, against a bar of 2% and 22% for predicting no change", "least_change_taken_as_resolved": "4%"}, "mean coordination number": {"bar": "missed, with an error in a change of 13% (15% among films), against a bar of 10% and 69% for predicting no change", "least_change_taken_as_resolved": "17%"}}}, "known_limit": "In the comparison with measurements, five of nine films with much La or Zr had a calculated κ of 1.6 to 1.8 times the measured one, though two of LaLuO₃ had a third too little. So a rise in κ that comes from adding either may not be real.", "atoms_in_the_cell": {"Hf": 20, "La": 19, "N": 7, "O": 58}, "density_g_per_cm3": 7.819, "youngs_modulus_gpa": 101.405, "mean_coordination": 6.359, "mean_bond_length_angstrom": 2.323, "formation_energy_ev_per_atom": -3.511, "static_dielectric_constant": 24.795, "refractive_index": 2.146, "tauc_gap_ev": 4.315, "bulk_modulus_gpa": 98.638, "shear_modulus_gpa": 38.161, "electronic_dielectric_constant": 4.434, "hse06_gap_between_levels_at_gamma_ev": 4.175, "failures": [], "structure_from_the_learned_potential": {"cubic_cell_side_angstrom": 11.558, "positions_angstrom": {"Hf": [[6.019, 3.789, 1.246], [8.427, 6.553, 1.945], [4.65, 10.736, 4.086], [7.841, 9.251, 3.893], [5.403, 6.946, 3.291], [5.368, 6.447, 0.018], [4.027, 6.424, 6.28], [6.17, 7.693, 8.469], [3.313, 3.49, 10.618], [4.21, 10.252, 9.608], [8.474, 5.333, 10.365], [0.718, 5.302, 6.144], [5.658, 4.129, 8.368], [10.81, 10.869, 5.928], [2.716, 9.608, 7.017], [6.377, 0.667, 1.921], [9.033, 3.165, 1.997], [11.44, 5.363, 9.294], [10.845, 5.241, 3.607], [11.082, 7.818, 0.489]], "La": [[1.786, 2.124, 8.015], [7.608, 9.13, 11.369], [2.282, 5.76, 1.858], [7.652, 1.609, 4.793], [7.343, 1.611, 10.437], [0.144, 2.603, 11.477], [3.455, 9.09, 1.161], [4.09, 3.324, 4.612], [1.346, 8.719, 3.969], [0.384, 10.657, 9.702], [4.836, 0.895, 7.148], [7.727, 5.402, 5.531], [9.887, 2.335, 7.546], [9.965, 11.313, 1.845], [2.566, 7.013, 9.38], [7.826, 10.648, 7.506], [2.938, 0.996, 1.379], [9.924, 7.825, 7.271], [0.495, 1.759, 3.947]], "N": [[4.561, 8.924, 7.968], [7.818, 4.737, 0.749], [4.835, 5.985, 8.139], [0.507, 6.723, 10.699], [4.993, 5.35, 1.954], [7.084, 2.599, 2.526], [5.299, 5.777, 4.921]], "O": [[9.658, 1.749, 3.295], [5.855, 3.248, 6.6], [7.477, 3.911, 9.238], [10.6, 9.694, 11.442], [10.321, 10.115, 7.886], [5.174, 4.47, 10.867], [1.899, 4.437, 9.601], [2.71, 4.959, 6.128], [9.082, 7.092, 0.01], [9.418, 1.916, 0.478], [4.97, 10.829, 1.824], [9.17, 0.526, 6.131], [5.775, 9.028, 3.937], [8.79, 8.888, 2.161], [2.87, 10.579, 11.119], [10.354, 6.141, 5.528], [7.437, 7.266, 6.991], [2.839, 10.4, 3.138], [11.494, 1.34, 9.371], [0.146, 3.995, 7.618], [7.665, 8.985, 9.107], [10.473, 6.718, 2.195], [2.446, 3.741, 0.818], [5.714, 11.502, 9.364], [7.551, 7.15, 3.746], [8.316, 1.003, 8.665], [9.606, 6.165, 8.848], [0.601, 6.602, 7.732], [1.065, 6.18, 4.036], [8.831, 4.937, 3.295], [6.811, 6.575, 10.122], [5.159, 1.091, 3.727], [7.556, 11.428, 0.455], [6.335, 11.286, 5.78], [8.633, 3.381, 5.978], [3.408, 6.765, 0.008], [6.504, 7.498, 1.35], [0.814, 9.557, 6.167], [3.143, 2.098, 6.178], [5.139, 8.631, 10.72], [0.075, 3.836, 4.883], [11.19, 10.817, 3.928], [10.204, 4.149, 10.351], [1.899, 9.086, 8.87], [1.171, 8.234, 1.604], [9.076, 9.385, 5.47], [2.973, 11.38, 8.294], [0.527, 0.883, 1.477], [5.207, 1.956, 0.603], [4.325, 2.773, 8.89], [2.383, 1.769, 10.634], [7.66, 11.181, 3.205], [0.232, 1.02, 6.382], [11.071, 3.882, 2.091], [3.572, 10.865, 5.725], [2.557, 2.4, 3.221], [3.514, 7.512, 2.979], [2.888, 7.973, 5.793]]}}, "structure_relaxed_by_dft": {"cubic_cell_side_angstrom": 11.539, "positions_angstrom": {"Hf": [[6.019, 3.765, 1.27], [8.423, 6.552, 1.958], [4.631, 10.712, 4.072], [7.822, 9.244, 3.901], [5.391, 6.949, 3.302], [5.396, 6.39, 0.012], [4.059, 6.541, 6.345], [6.156, 7.663, 8.504], [3.326, 3.484, 10.571], [4.183, 10.199, 9.513], [8.492, 5.304, 10.359], [0.756, 5.337, 6.125], [5.679, 4.077, 8.306], [10.743, 10.862, 5.917], [2.613, 9.563, 6.978], [6.38, 0.648, 1.944], [9.049, 3.164, 2.022], [11.435, 5.344, 9.261], [10.836, 5.248, 3.615], [11.072, 7.789, 0.488]], "La": [[1.757, 2.151, 7.996], [7.64, 9.102, 11.358], [2.281, 5.731, 1.862], [7.621, 1.65, 4.81], [7.271, 1.588, 10.417], [0.164, 2.623, 11.482], [3.488, 9.061, 1.138], [4.063, 3.428, 4.602], [1.324, 8.73, 3.923], [0.308, 10.664, 9.686], [4.741, 0.9, 7.037], [7.732, 5.433, 5.536], [9.842, 2.35, 7.586], [9.962, 11.311, 1.855], [2.571, 7.004, 9.39], [7.767, 10.644, 7.518], [2.954, 0.983, 1.364], [9.953, 7.836, 7.281], [0.569, 1.764, 3.984]], "N": [[4.459, 8.753, 7.862], [7.794, 4.751, 0.771], [4.845, 5.928, 8.2], [0.527, 6.673, 10.708], [4.975, 5.312, 2.009], [7.096, 2.577, 2.541], [5.282, 5.82, 4.967]], "O": [[9.684, 1.775, 3.326], [5.836, 3.189, 6.519], [7.482, 3.883, 9.208], [10.534, 9.668, 11.419], [10.295, 10.124, 7.902], [5.198, 4.41, 10.875], [1.909, 4.427, 9.544], [2.752, 5.047, 6.188], [9.086, 7.06, 0.021], [9.396, 1.917, 0.502], [5.004, 10.763, 1.865], [9.115, 0.547, 6.156], [5.768, 9.014, 3.935], [8.761, 8.867, 2.165], [2.982, 10.582, 11.089], [10.368, 6.171, 5.516], [7.432, 7.223, 7.028], [2.809, 10.423, 3.084], [11.473, 1.369, 9.352], [0.144, 4.01, 7.588], [7.667, 8.961, 9.098], [10.475, 6.73, 2.21], [2.405, 3.748, 0.752], [5.708, 11.425, 9.2], [7.535, 7.143, 3.751], [8.35, 0.953, 8.729], [9.607, 6.173, 8.855], [0.616, 6.614, 7.736], [1.09, 6.171, 4.015], [8.828, 4.938, 3.308], [6.842, 6.546, 10.126], [5.132, 1.092, 3.728], [7.535, 11.393, 0.45], [6.27, 11.229, 5.751], [8.609, 3.406, 6.001], [3.443, 6.741, 0.026], [6.47, 7.484, 1.353], [0.705, 9.482, 6.17], [3.032, 2.132, 6.091], [5.134, 8.559, 10.58], [0.123, 3.848, 4.876], [11.168, 10.81, 3.928], [10.199, 4.112, 10.301], [1.879, 9.099, 8.89], [1.188, 8.246, 1.57], [9.048, 9.383, 5.482], [2.963, 11.333, 8.229], [0.544, 0.877, 1.474], [5.236, 1.913, 0.617], [4.351, 2.735, 8.857], [2.389, 1.763, 10.594], [7.683, 11.175, 3.22], [0.212, 1.006, 6.379], [11.063, 3.91, 2.073], [3.484, 10.801, 5.676], [2.58, 2.486, 3.158], [3.515, 7.533, 2.975], [2.772, 7.941, 5.748]]}}, "run_times": ["melt and quench on the learned potential PET-MAD-S 1.6 (with VASP's single points, to correct its pressure), 6 runs (96 to 104 atoms): 6,743 to 10,147 s each on 4 vCPUs (AMD EPYC).", "r²SCAN+rVV10 relaxation in VASP, 6 runs (96 to 104 atoms): 514 to 7,851 s each on 16 vCPUs (AMD EPYC, Intel Xeon).", "r²SCAN response to a field in VASP, 4 runs (101 to 104 atoms): 3,325 to 5,388 s each on 16 vCPUs (AMD EPYC, Intel Xeon).", "r²SCAN+rVV10 force constants in VASP, 4 runs (101 to 104 atoms): 1,448 to 3,294 s each on 16 vCPUs (AMD EPYC).", "r²SCAN+rVV10 elastic constants in VASP, 6 runs (96 to 104 atoms): 1,584 to 5,161 s each on 16 vCPUs (AMD EPYC, Intel Xeon).", "HSE06 levels in VASP, 4 runs (101 to 104 atoms): 514 to 854 s each on 16 vCPUs (AMD EPYC).", "r²SCAN optical spectrum in VASP, 4 runs (101 to 104 atoms): 1,507 to 1,788 s each on 16 vCPUs (AMD EPYC)."]}